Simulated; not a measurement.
{"title": "SiH₃Cl(g) → SiH₂Cl* + H*, at the two atoms of one dimer (bare Si and bare Si) on otherwise Cl-covered Si(001)-2×1", "sort": "dissociative adsorption", "process": "epitaxy on Si from the vapour, or its doping, pretreatment or contamination", "equation": "SiH₃Cl(g) → SiH₂Cl* + H*", "surface": "Cl-covered Si(001)-2×1: rows of dimers, eight to a cell. Each dangling bond bears Cl, except at the reacting site. The site is the two atoms of one dimer (Si and Si), which are bare. What it costs to uncover a site isn't counted. In the equation, * marks a group on the surface.", "molecules": ["chlorosilane"], "series": [{"series": "dissociative adsorption, as the cover of the other sites changes (reaction: SiH₃Cl(g) → SiH₂Cl* + H*; crystal: Si; face: (001)-2×1; at the two atoms of one dimer (bare Si and bare Si))", "what_changes": "the cover of the other sites", "here": "Cl"}, {"series": "dissociative adsorption, as the reaction changes (crystal: Si; face: (001)-2×1; cover of the other sites: Cl; at the two atoms of one dimer (bare Si and bare Si))", "what_changes": "the reaction", "here": "SiH₃Cl(g) → SiH₂Cl* + H*"}, {"series": "dissociative adsorption, as the crystal changes (reaction: SiH₃Cl(g) → SiH₂Cl* + H*; face: (001)-2×1; cover of the other sites: Cl; site: the two atoms of one dimer)", "what_changes": "the crystal", "here": "Si, at the two atoms of one dimer (bare Si and bare Si)"}], "method": {"slab": "The slab has 7 atomic layers, and was built at the bulk's r²SCAN+rVV10 lattice constants. Its lowest two layers are held, as is the underside's ending of H. The top's reconstruction and cover were chosen, and weren't tested against others. For this record DFT relaxed all but the 64 held atoms of the slab's 158 (Si₁₁₂H₃₂Cl₁₄), in a periodic cell of 15.37 by 15.37 Å at 90° (2.36 nm²) that is 27.5 Å high. Any DFT that went into making the slab beforehand, as for its lattice constants, was done in our DFT code, another plane-wave PAW code.", "dft": "Plane-wave PAW DFT in VASP 6.6.1, with a cutoff of 500 eV, the single k-point (0.25, 0.25), Gaussian smearing of 0.02 eV and a dipole correction. Each gas is one molecule in a box, at the same cutoff. The PAW datasets are VASP's Cl_h, H_GW and Si, whose projectors are applied in real space on slabs. Structures were converged on r²SCAN+rVV10's own forces, to 0.03 eV/Å unless a doubt says otherwise, by our optimiser, in which a learned potential only chooses the next point. Each energy is then a single point from a fresh start, with its total moment held at a whole number. Where a closed shell on a slab had orbitals that polarise easily, or a narrow gap, a start with opposed moments was tried too, and a triplet if that won, if the gap was narrow or, in r²SCAN+rVV10, if one atom had filled and empty levels close together. A molecule with a small gap was tried at other total moments. Other methods began from r²SCAN+rVV10's moments, and on a slab kept an open shell's total. The lowest state is given, and that search can miss a lower one. The values in HSE06-D3(BJ), rev-vdW-DF2 and RPBE are such single points on r²SCAN+rVV10's structures, and not those methods' own minima or saddles. RPBE has no dispersion term, so can put a state that dispersion binds, as it does a large adsorbed molecule, far too high. Short launches in RPBE start each run, seed its spins, and print the charges of r²SCAN+rVV10's orbitals, which they then hold still. Their energies and forces, of which VASP can warn, aren't used.", "search": "Paths were searched with the potential PET-MAD (PET-MAD-S 1.6, learned from r²SCAN without spin), with D3(BJ) added. From 2 choices of reacting atoms it relaxed 103 poses with the bonds half made, tried to climb from 12 of them to saddles, and drove the bonds from 10 other starts, and found 7 paths, repeats included. 3 of the lowest paths were then tried in DFT. The record gives one that runs downhill from the gas if there is one, and otherwise the lowest, preferring those without side reactions. Each saddle has a negative curvature in DFT, and was followed down on both sides. A lower path, or another reaction altogether, may exist. Any barrier between the gas and the path's start wasn't searched for in DFT.", "clusters": "A value “on a cluster” is the slab's in HSE06-D3(BJ), plus the named method's less HSE06-D3(BJ)'s on H15ClSi10, which is cut from each structure around the reacting atoms, with H on its 12 cut bonds. A gas is its own cluster. Those runs are PySCF's, all-electron and scalar-relativistic (X2C), with density fitting and no counterpoise correction. The functionals are in x2c-TZVPPall with added diffuse functions, and the VV10 and rVV10 terms are evaluated on densities that were converged without them. Whatever the cluster leaves out, such as most of a molecule's binding by dispersion, stays the hybrid's. As a test of the cut, the change from r²SCAN+rVV10 to HSE06-D3(BJ) in the barrier differs by 0.03 eV between cluster and slab, or 25% of that value. In six other cases, ωB97M-V's values on a cluster lay a mean 0.07 eV (6%) from its values on the whole slab in our DFT code, mostly binding more, and 0.19 eV (25%) for one adsorption.", "zero_point_terms": "They are harmonic, from the vibrations of 11 atoms at and around the reacting bonds, with all the others held. Each is for r²SCAN+rVV10's own states, and needn't suit a method whose value is between others. DFT's are from central differences of 0.03 Å, which soften the turning of an X–H, so that a free H₂'s or HF's reads up to about 200i cm⁻¹. "}, "known_errors": ["This sort of step missed our check against measurements. Against 3 measured activation energies of hydrides' and HCl's sticking on Si(001) and Ge(001), with zero-point terms added and the lowest of our mechanisms for each, r²SCAN+rVV10 was off by 0.33 eV on average (98% of their mean size), and too low in each. On the same structures the error was 0.26 eV (77%) in HSE06-D3(BJ), 0.21 eV (62%) in rev-vdW-DF2, 0.19 eV (57%) in RPBE. An apparent activation energy of sticking is only a rough measure of the saddle's energy from the gas. These checks, and any counts of repeated searches, are from calculations in our DFT code, another code. On our DFT code's structures for 81 cases, VASP's barriers and energies differed from that code's by a mean 0.016 eV in r²SCAN+rVV10 (1.4% of their mean size), by 0.009 eV or less in HSE06-D3(BJ) and RPBE (under 1%), and by 0.031 eV in rev-vdW-DF2 (3%). In the 38 quickest of 64 cases that were repeated whole, r²SCAN+rVV10's values differed by a median 0.013 eV (1%). But three of those searches ended with another path or site, and had values up to fourfold, or 1.5 eV, apart.", "In 94 random steps of this kind, a second search with two to four times the tries found a path more than 0.1 eV lower, or one with no barrier, in 6, where barriers averaged 1.0 eV. Six slower ones hadn't ended, and neither search can find a mechanism that wasn't among its routes.", "In our DFT code, a finer k-mesh moved barriers and reaction energies by under 0.01 eV on average (under 1%), and by 0.17 eV at most.", "Energies are electronic ones, extrapolated to no smearing, with no zero-point, thermal or entropy terms and no spin–orbit coupling. They hold for this slab and coverage, and the slab's size wasn't varied for this case."], "reacting_bonds": {"site_and_mechanism": "SiH₂Cl goes to a surface Si atom and H to the other", "bonds_to_form": ["Si159–Si12", "H161–Si11"], "bonds_to_break": ["Si159–H161"]}, "outcome": "One saddle was found on the path.", "values": [{"quantity": "barrier", "definition": "The energy of the saddle less that of the path's start.", "eV": {"r²SCAN+rVV10": 0.14, "HSE06-D3(BJ)": 0.19, "rev-vdW-DF2": 0.2, "RPBE": 0.18, "ωB97M-V on a cluster": 0.28}, "agreement": "The slab's 3 methods with dispersion span 0.06 eV, or 43% of r²SCAN+rVV10's value.", "zero_point_term_to_add_eV": {"r²SCAN+rVV10": -0.03}}, {"quantity": "saddle's energy from the gas", "definition": "The energy of the saddle less that of the reactants apart. It's negative where the saddle lies below the gas's level.", "eV": {"r²SCAN+rVV10": -0.52, "HSE06-D3(BJ)": -0.61, "rev-vdW-DF2": -0.45, "RPBE": 0.15, "ωB97M-V on a cluster": -0.41}, "agreement": "The slab's 3 methods with dispersion agree on the sign, and span 0.16 eV, or 31% of r²SCAN+rVV10's value. RPBE, without dispersion, has the opposite sign to r²SCAN+rVV10.", "zero_point_term_to_add_eV": {"r²SCAN+rVV10": 0.0}}, {"quantity": "reverse barrier", "definition": "The energy of the saddle less that of the path's end.", "eV": {"r²SCAN+rVV10": 1.95, "HSE06-D3(BJ)": 1.97, "rev-vdW-DF2": 1.82, "RPBE": 1.76, "ωB97M-V on a cluster": 2.09}, "agreement": "The slab's 3 methods with dispersion span 0.15 eV, or 8% of r²SCAN+rVV10's value.", "zero_point_term_to_add_eV": {"r²SCAN+rVV10": -0.05}}, {"quantity": "adsorption energy", "definition": "The energy of the path's start less that of the reactants apart. It's negative where the gas binds, before it reacts. Only places near the reacting sites were searched.", "eV": {"r²SCAN+rVV10": -0.66, "HSE06-D3(BJ)": -0.79, "rev-vdW-DF2": -0.65, "RPBE": -0.03, "ωB97M-V on a cluster": -0.68}, "agreement": "The slab's 3 methods with dispersion agree on the sign, and span 0.14 eV, or 21% of r²SCAN+rVV10's value.", "zero_point_term_to_add_eV": {"r²SCAN+rVV10": 0.03}}, {"quantity": "reaction energy", "definition": "The energy of the path's end less that of the reactants apart. It's negative where the step releases energy. The product is the minimum in which this path ends, and may not be the lowest.", "eV": {"r²SCAN+rVV10": -2.47, "HSE06-D3(BJ)": -2.57, "rev-vdW-DF2": -2.27, "RPBE": -1.61, "ωB97M-V on a cluster": -2.49}, "agreement": "The slab's 3 methods with dispersion agree on the sign, and span 0.30 eV, or 12% of r²SCAN+rVV10's value. RPBE, without dispersion, has the same sign as r²SCAN+rVV10.", "zero_point_term_to_add_eV": {"r²SCAN+rVV10": 0.05}}], "rate_constants": {"about": "log₁₀ of rates in s⁻¹ over one saddle at one site, by harmonic transition-state theory. Each takes its method's energies, and r²SCAN+rVV10's quantum vibrations of the atoms that the zero-point terms cover, with those under 50 cm⁻¹ raised to that. The spread is that of the methods with dispersion. It isn't the whole error, since tunnelling, other paths, anharmonic motion and the other atoms' entropy are left out. None is given where a barrier is too low for the theory, or from a molecule that the method binds by under 3kT. They haven't been checked against measurements, and aren't rates of growth or etching.", "tables": [{"of": "From the gas over the saddle. It's for a free site and an ideal gas at 1 Torr, and holds while adsorbed molecules mostly desorb again. None is given where they would mostly fill the site.", "rates": [{"celsius": 400, "log10_per_second": {"r²SCAN+rVV10": null, "HSE06-D3(BJ)": null, "rev-vdW-DF2": 4.7, "RPBE": 0.2, "ωB97M-V on a cluster": 4.3}}, {"celsius": 600, "log10_per_second": {"r²SCAN+rVV10": 4.5, "HSE06-D3(BJ)": null, "rev-vdW-DF2": 4.1, "RPBE": 0.6, "ωB97M-V on a cluster": 3.8}}, {"celsius": 800, "log10_per_second": {"r²SCAN+rVV10": 4.1, "HSE06-D3(BJ)": 4.5, "rev-vdW-DF2": 3.7, "RPBE": 0.9, "ωB97M-V on a cluster": 3.5}, "spread_in_decades": 1.0}, {"celsius": 1000, "log10_per_second": {"r²SCAN+rVV10": 3.8, "HSE06-D3(BJ)": 4.2, "rev-vdW-DF2": 3.5, "RPBE": 1.2, "ωB97M-V on a cluster": 3.4}, "spread_in_decades": 0.8}]}, {"of": "From the path's start over the saddle. The molecule can desorb instead, so this doesn't rank gases by how readily they react.", "rates": [{"celsius": 400, "log10_per_second": {"r²SCAN+rVV10": 11.7, "HSE06-D3(BJ)": 11.3, "rev-vdW-DF2": 11.2, "RPBE": null, "ωB97M-V on a cluster": 10.6}, "spread_in_decades": 1.1}, {"celsius": 600, "log10_per_second": {"r²SCAN+rVV10": 11.9, "HSE06-D3(BJ)": 11.6, "rev-vdW-DF2": 11.5, "RPBE": null, "ωB97M-V on a cluster": 11.0}, "spread_in_decades": 0.9}, {"celsius": 800, "log10_per_second": {"r²SCAN+rVV10": 12.0, "HSE06-D3(BJ)": 11.8, "rev-vdW-DF2": 11.7, "RPBE": null, "ωB97M-V on a cluster": 11.3}, "spread_in_decades": 0.7}, {"celsius": 1000, "log10_per_second": {"r²SCAN+rVV10": 12.1, "HSE06-D3(BJ)": 11.9, "rev-vdW-DF2": 11.9, "RPBE": null, "ωB97M-V on a cluster": 11.5}, "spread_in_decades": 0.6}]}, {"of": "Backwards from the path's end over the saddle.", "rates": [{"celsius": 400, "log10_per_second": {"r²SCAN+rVV10": -1.2, "HSE06-D3(BJ)": -1.4, "rev-vdW-DF2": -0.3, "RPBE": 0.2, "ωB97M-V on a cluster": -2.3}, "spread_in_decades": 2.0}, {"celsius": 600, "log10_per_second": {"r²SCAN+rVV10": 2.1, "HSE06-D3(BJ)": 2.0, "rev-vdW-DF2": 2.8, "RPBE": 3.2, "ωB97M-V on a cluster": 1.3}, "spread_in_decades": 1.5}, {"celsius": 800, "log10_per_second": {"r²SCAN+rVV10": 4.1, "HSE06-D3(BJ)": 4.0, "rev-vdW-DF2": 4.7, "RPBE": 5.0, "ωB97M-V on a cluster": 3.5}, "spread_in_decades": 1.2}, {"celsius": 1000, "log10_per_second": {"r²SCAN+rVV10": 5.6, "HSE06-D3(BJ)": 5.5, "rev-vdW-DF2": 6.1, "RPBE": 6.3, "ωB97M-V on a cluster": 5.0}, "spread_in_decades": 1.1}]}]}, "notes": ["HSE06-D3(BJ)'s exact exchange is on VASP's coarser grid (PRECFOCK = Fast). "], "states": {"about": "All of these are r²SCAN+rVV10's, unless a key names another method. An atom's number is its place in the cell, and a bonded neighbour is any atom within about 1.3 times the sum of the covalent radii, which at a saddle can be a mere contact. Energies count from the surface before the step, with any arriving gas far away. An imaginary wavenumber is from DFT's curvature along a direction that the optimiser's model gave, so its size is roughly a lower limit. Stiff vibrations are the harmonic ones above 1300 cm⁻¹, of the atoms around the reacting bonds alone. A slab's gap and edges are those of the whole thin slab at its k-points, surface states and underside included, so they aren't the material's own. Those points omit Γ, so they can overstate even the slab's gap, and serve only to compare states. Where a molecule has no bound empty level, its LUMO is a state of its box. The dipole is the whole cell's, and is positive where its positive end is on top. Bader's charges are left out where their basins were doubtful, and on a slab with covalent bonds between like atoms, where their signs can mislead. Hirshfeld's are on another scale, and are usually several times smaller. ", "in_order": [{"state": "the surface before the step", "is": "a minimum", "bonded_neighbours_Å": {"Si11": "Si12 2.30, Si27 2.38, Si23 2.38", "Si12": "Si11 2.30, Si28 2.33, Si24 2.33"}, "hirshfeld_charges_e": {"Si11": -0.05, "Si12": 0.1}, "gap_eV": {"r²SCAN+rVV10": 1.16, "HSE06-D3(BJ)": 1.56}, "band_edges_from_the_vacuum_eV": {"r²SCAN+rVV10": {"highest_filled": -6.06, "lowest_empty": -4.9}, "HSE06-D3(BJ)": {"highest_filled": -6.31, "lowest_empty": -4.75}}, "dipole_e_Å": -1.1}, {"state": "the arriving gas", "is": "a molecule of SiH₃Cl", "lengths_Å": {"Si159–H161": 1.48}, "stiff_vibrations_per_cm": [2243, 2255, 2257], "bonded_neighbours_Å": {"Si159": "H162 1.48, H161 1.48, H163 1.48, Cl160 2.05", "H161": "Si159 1.48"}, "hirshfeld_charges_e": {"Si159": 0.34, "H161": -0.07}, "homo_lumo_gap_eV": {"r²SCAN+rVV10": 7.32, "HSE06-D3(BJ)": 7.89}}, {"state": "the path's start", "is": "a minimum", "energy_eV": -0.66, "lengths_Å": {"Si159–Si12": 3.33, "H161–Si11": 1.75, "Si159–H161": 1.58}, "stiff_vibrations_per_cm": [1717, 2277, 2314], "bonded_neighbours_Å": {"Si11": "H161 1.75, Si23 2.35, Si27 2.35, Si12 2.37, Si159 2.93", "Si12": "Si11 2.37, Si24 2.39, Si28 2.39", "Si159": "H162 1.47, H163 1.47, H161 1.58, Cl160 2.03, Si11 2.93", "H161": "Si159 1.58, Si11 1.75"}, "hirshfeld_charges_e": {"Si11": 0.1, "Si12": -0.07, "Si159": 0.34, "H161": -0.06}, "gap_eV": {"r²SCAN+rVV10": 1.52, "HSE06-D3(BJ)": 1.91}, "dipole_e_Å": -0.85, "other_bonds_since_the_reactants": "Si11–Si159 formed"}, {"state": "the saddle", "is": "a saddle", "energy_eV": -0.52, "lengths_Å": {"Si159–Si12": 2.69, "H161–Si11": 1.58, "Si159–H161": 1.76}, "angles_deg": {"H161–Si159–Si12": 83, "Si159–H161–Si11": 112}, "stiff_vibrations_per_cm": [1763, 2226, 2279], "bonded_neighbours_Å": {"Si11": "H161 1.58, Si23 2.35, Si27 2.35, Si12 2.37, Si159 2.77", "Si12": "Si28 2.37, Si24 2.37, Si11 2.37, Si159 2.69", "Si159": "H163 1.47, H162 1.47, H161 1.76, Cl160 2.10, Si12 2.69, Si11 2.77", "H161": "Si11 1.58, Si159 1.76"}, "hirshfeld_charges_e": {"Si11": 0.07, "Si12": -0.05, "Si159": 0.3, "H161": -0.05}, "gap_eV": {"r²SCAN+rVV10": 1.6, "HSE06-D3(BJ)": 2.01}, "dipole_e_Å": -1.08}, {"state": "the path's end", "is": "a minimum", "energy_eV": -2.47, "lengths_Å": {"Si159–Si12": 2.36, "H161–Si11": 1.49, "Si159–H161": 3.95}, "stiff_vibrations_per_cm": [2196, 2239, 2258], "bonded_neighbours_Å": {"Si11": "H161 1.49, Si23 2.36, Si27 2.36, Si12 2.42", "Si12": "Si28 2.36, Si159 2.36, Si24 2.37, Si11 2.42", "Si159": "H163 1.48, H162 1.48, Cl160 2.06, Si12 2.36", "H161": "Si11 1.49"}, "hirshfeld_charges_e": {"Si11": 0.08, "Si12": 0.01, "Si159": 0.22, "H161": -0.06}, "gap_eV": {"r²SCAN+rVV10": 1.84, "HSE06-D3(BJ)": 2.29}, "dipole_e_Å": -1.1}]}, "structures": {"about": "Positions in Å of the reacting groups and the atoms that hold them, with the vacuum along +z. The slab is periodic in its plane, so two bonded atoms may be printed a cell apart. The minima and saddles are r²SCAN+rVV10's.", "the path's start": "Si11 8.70 7.69 14.70; Si12 11.01 7.69 15.26; Si23 7.80 5.74 13.73; Si24 11.42 5.85 13.79; Si27 7.80 9.63 13.73; Si28 11.42 9.53 13.80; Si159 8.66 7.68 17.63; Cl160 7.10 7.68 18.93; H161 7.89 7.68 16.25; H162 9.41 8.94 17.70; H163 9.42 6.42 17.70", "the saddle": "Si11 8.59 7.69 14.74; Si12 10.92 7.69 15.14; Si23 7.79 5.73 13.72; Si24 11.42 5.81 13.79; Si27 7.79 9.65 13.73; Si28 11.42 9.57 13.79; Si159 9.43 7.70 17.38; Cl160 7.77 7.71 18.67; H161 8.09 7.68 16.25; H162 10.02 9.03 17.67; H163 10.04 6.40 17.70", "the path's end": "Si11 8.41 7.69 15.01; Si12 10.83 7.69 15.04; Si23 7.80 5.78 13.76; Si24 11.43 5.78 13.78; Si27 7.80 9.59 13.76; Si28 11.42 9.59 13.77; Si159 11.69 7.82 17.24; Cl160 10.14 8.26 18.51; H161 7.84 7.68 16.38; H162 12.69 8.91 17.31; H163 12.30 6.54 17.66"}, "run_times": ["relaxations with the learned potential PET-MAD and D3(BJ) (158 atoms): 81 s on 8 vCPUs (AMD EPYC).", "search for the step's paths with the learned potential PET-MAD and D3(BJ) (163 atoms): 4,294 s on 16 vCPUs (AMD EPYC).", "single points of a molecule or a capped cluster in HSE06-D3(BJ), ωB97M-V, r²SCAN+rVV10, in a triple-zeta basis, in PySCF, 2 runs (5 to 21 atoms): 29 to 284 s each on 8 vCPUs (AMD EPYC, Intel Xeon).", "single points of a molecule or a capped cluster in HSE06-D3(BJ), ωB97M-V, r²SCAN+rVV10, in a triple-zeta basis, in PySCF, 3 runs (26 atoms): 245 to 285 s each on 16 vCPUs (AMD EPYC)."]}